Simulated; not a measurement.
{"formula": "ZrRhPt6", "space_group": "P4/mmm", "property": "Bader charges", "method": {"name": "r²SCAN, with Bader's analysis of the density", "program": "our DFT code", "known_error": "In our tests on over 100 crystals, our DFT code's and VASP's mean charges of an element differed by 0.01 e in the median, and by about 0.3 e at most, in perchlorates, where our DFT code's match a calculation with all the electrons."}, "notes": ["A Bader charge is not an oxidation state: in a salt it's usually smaller, and in an alloy it also counts how the atoms share the space.", "Our own script averages the atoms' charges, and gives any maximum of the density on a bond between two like atoms of a non-metal or metalloid to those atoms.", "Electrons between the atoms, as in an electride, count as an atom's unless the density has a maximum there.", "The values leave out spin–orbit coupling.", "The remaining notes are on the crystal's structure and ground state.", "The magnetic orders were compared without spin–orbit coupling, which is strong on Rh, and can change which is lowest.", "r²SCAN can give a metal moments that are too large, or that the real one lacks, and can choose the wrong order."], "structure": {"cell": {"a": 5.604, "c": 3.993}, "sites": [["Zr", "1a", 0, 0, 0], ["Rh", "1c", 0.5, 0.5, 0], ["Pt", "2f", 0, 0.5, 0], ["Pt", "4k", 0.2527, 0.2527, 0.5]], "relaxed_in": "r²SCAN", "starting_structure": "a calculated one from the Alexandria database"}, "values": {"mean_charges_e": {"Zr": 1.95, "Rh": 0.27, "Pt": -0.37}, "mean_basin_volumes_Å3": {"Zr": 11.2, "Rh": 13.9, "Pt": 16.7}}, "ground_state": {"method": "r²SCAN", "program": "our DFT code", "energy_above_hull_meV_per_atom": 58, "magnetic_order": "ferromagnetic"}, "run_times": {"this_property": ["Our DFT code, r²SCAN single point with Bader charges (8 atoms, 784 k-points, spin-polarised): 2.1 min on 4 vCPUs (Intel Xeon)."]}}